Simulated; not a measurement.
{"formula": "Li2CoSiO4", "space_group": "Pna2_1", "property": "refractive index and optical absorption", "method": {"name": "r²SCAN+U by independent particles, moved to HSE06's gap, without excitons, local fields, phonons or spin–orbit coupling", "program": "dft", "known_error": "We have no test on magnets, and in our tests on 54 other crystals with direct gaps over 1.2 eV, it missed the refractive index measured below the gap by 3% on average."}, "notes": ["In a magnet one shift for all transitions is crude, and those within an ion's own shell, which colour many such crystals, are missing.", "The onsets share the error of HSE06's gap. In our tests on 44 magnetic insulators of 3d metals, HSE06 missed the measured gap, mostly an edge of absorption, by 0.7 eV on average, and was usually too wide.", "The remaining notes are on the crystal's structure and ground state.", "In our tests on oxides, the gap in r²SCAN with a U missed measured ones by 0.5 eV on average, and was about as often too wide as too narrow.", "r²SCAN+U can choose the wrong magnetic order, or give one to a crystal that really has none."], "caution": "Some of these results are doubtful; see the notes after them.", "structure": {"cell": {"a": 10.677, "b": 6.233, "c": 4.934}, "sites": [["Li", "4a", 0.0784, 0.243, 0], ["Li", "4a", 0.1621, 1.0006, 0.4997], ["Co", "4a", 0.1648, 0.4937, 0.4971], ["Si", "4a", 0.0861, 0.7502, 0.9927], ["O", "4a", 0.0588, 0.2469, 0.601], ["O", "4a", 0.0889, 0.7503, 0.6612], ["O", "4a", 0.1584, 0.5318, 0.0952], ["O", "4a", 0.1576, 0.9656, 0.1036]], "relaxed_in": "r²SCAN+U (U = 2.3 eV on Co)", "starting_structure": "a calculated one from the Materials Project"}, "values": {"refractive_index_at_long_wavelengths": 1.68, "electronic_permittivity": 2.83, "refractive_index_at_589_nm": 1.7, "refractive_index_at_589_nm_by_polarisation": {"along a": 1.71, "along b": 1.69, "along c": 1.71}, "birefringence_at_long_wavelengths": 0.016, "birefringence_at_589_nm": 0.018, "abbe_number": 50, "onset_of_direct_absorption_at_1_per_μm_eV": 5.06, "onset_above_band_gap_eV": 0.03, "onset_of_direct_absorption_at_10_per_μm_eV": 6.01, "direct_absorption_at_589_nm_per_μm": 0, "efficiency_of_an_ideal_solar_cell_0.5_μm_thick_by_direct_absorption_percent": 0.0}, "ground_state": {"method": "r²SCAN+U", "program": "dft", "energy_above_hull_meV_per_atom": 0, "magnetic_order": "antiferromagnetic"}, "notes_on_the_results": {"notes": ["Every transition is moved up by 0.98 eV, which makes the least direct gap 5.04 eV, as in HSE06. That is also its band gap, to within 0.02 eV.", "The transition across r²SCAN+U's least direct gap is weak: its Kane energy 2|p|²/m is 0.02 eV, as a mean over polarisations (0.04 along a, 0.00 along b and 0.00 along c). That is summed over the 2 transitions within about 0.03 eV of the lowest. The first transition at that point whose mean Kane energy is 1 eV or more lies 2.30 eV higher.", "The polarisations' onsets lie close together: their spread, from where one reaches 1 per μm to where all do, is 0.04 eV.", "Up to 12 eV, the mean ε₂, smoothed, has peaks of 0.33 at 5.4 eV, 1.1 at 6.2 eV and 2.8 at 10.7 eV.", "The order of its spins splits polarisations that the given structure makes alike, so the spread of the onsets is unsure, and the birefringence may owe something to that order."]}, "run_times": {"this_property": ["HSE06 single point with band energies (64 atoms, 12 k-points, bands at 7 k-points, spin-polarised): 3.2 min on 32 vCPUs (AMD EPYC).", "r²SCAN+U single point with independent-particle optics, 2 runs (64 atoms, 60 k-points, spin-polarised): 4.0 min (1 k-point for the optics, 138 empty bands) and 39 min (197 empty bands) on 16 vCPUs (AMD EPYC).", "Together these used 13 vCPU-hours."]}}